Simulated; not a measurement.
{"material": "amorphous Zn₇₉Al₂₁ oxide", "family": "amorphous oxide semiconductors", "design": {"base": "Zn", "second": "Al", "second_percent": 21, "third": null, "third_percent": 0, "fourth": null, "fourth_percent": 0}, "nominal_atomic_percent": {"Al": 9.98, "O": 52.49, "Zn": 37.53}, "method": "One cell of this glass, which learned potentials quenched from the melt and DFT then relaxed. One cell's values scatter about the glass's. Springs kept the hot anions from pairing. So fast a quench leaves more disorder than a real glass has, and the composition may really crystallise or unmix. VASP then calculated the cells in r²SCAN+rVV10 at one k-point, without spin. A cell counts as relaxed if no force is over 0.15 eV/Å. A learned potential proposes how the ions follow a strain or a field, and directions in which it slides are pinned. That can leave one cell's modulus a fifth too high. The moduli are Voigt's averages, an upper bound. Neighbours are counted within 1.32 times the cation's usual distance to its three nearest anions, and their means are over the cations. The mean bond length averages each kind of bond's median. The formation energy is from the elements' crystals and molecules, whose runs had their own cutoff and k-meshes, with no correction. The electrons' responses are plain r²SCAN's. ε∞ is from our DFT code, by perturbation theory on a 3×3×3 mesh, with the cells as VASP had relaxed them. The ions' part of κ is VASP's, with Born charges from a finite field at one k-point. The spectrum is VASP's, of independent electrons on a 3×3×3 mesh, with the empty bands raised by HSE06's shift. Tauc's line is fitted where α is 30,000 to 200,000 per cm, and no gap is given where it ends well below the cells' lowest transitions. The index is at 633 nm, from our DFT code's ε∞, with that spectrum's dispersion.", "check_against_measurements": {"summary": "Against measurements on dense films and bulk glasses of oxides and oxynitrides, this method's mean error, and its root-mean-square error in a change, were: density 1% low and 5% (45 cases); Young's modulus 18% low and 21% (29 cases); index 1% high and 3% (34 cases); dielectric constant κ 3% low and 37% (76 cases); Tauc gap 13% low and 23% (31 cases, and 1 with no value). Over amorphous materials of all sorts, they were 1% high and 2% for 50 bond lengths, and 1% high and 13% for 53 coordination numbers. No formation energy or thermal conductivity was compared. Those cases had ε∞ from VASP's finite field at one k-point, so the index and κ with our DFT code's ε∞ haven't been compared with measurements.", "properties": {"density": {"bar": "met", "least_change_taken_as_resolved": "12%"}, "Young's modulus": {"bar": "missed, with an error in a change of 21% (23% among films), against a bar of 11% and 64% for predicting no change", "least_change_taken_as_resolved": "26%"}, "refractive index": {"bar": "missed, with an error in a change of 4.1% among films, against a bar of 3.5% and 19% for predicting no change", "least_change_taken_as_resolved": "7%"}, "dielectric constant κ": {"bar": "missed, with an error in a change of 37% (45% among films), against a bar of 15% and 90% for predicting no change", "least_change_taken_as_resolved": "57%"}, "mean bond length": {"bar": "missed, with an error in a change of 2.7% among films, against a bar of 2% and 22% for predicting no change", "least_change_taken_as_resolved": "4%"}, "mean coordination number": {"bar": "missed, with an error in a change of 13% (15% among films), against a bar of 10% and 69% for predicting no change", "least_change_taken_as_resolved": "17%"}}}, "atoms_in_the_cell": {"Al": 10, "O": 52, "Zn": 37}, "density_g_per_cm3": 4.898, "youngs_modulus_gpa": 99.22, "mean_coordination": 4.043, "mean_bond_length_angstrom": 1.939, "formation_energy_ev_per_atom": -1.966, "static_dielectric_constant": 10.303, "refractive_index": 1.956, "bulk_modulus_gpa": 103.562, "shear_modulus_gpa": 37.014, "electronic_dielectric_constant": 3.676, "hse06_gap_between_levels_at_gamma_ev": 2.961, "failures": [], "structure_from_the_learned_potential": {"cubic_cell_side_angstrom": 10.628, "positions_angstrom": {"Al": [[4.452, 7.629, 10.602], [10.024, 2.408, 5.151], [8.573, 5.008, 6.236], [9.302, 1.444, 9.805], [3.384, 10.396, 6.589], [1.784, 6.401, 3.86], [7.454, 3.201, 0.837], [3.169, 0.6, 1.964], [9.549, 7.006, 4.079], [2.317, 3.808, 5.364]], "O": [[7.543, 9.713, 2.443], [5.067, 7.793, 4.761], [5.541, 6.791, 9.455], [8.347, 0.559, 8.648], [6.254, 1.936, 0.905], [2.495, 7.651, 2.888], [8.785, 3.674, 5.074], [1.541, 10.571, 2.208], [9.862, 1.111, 3.93], [1.571, 4.557, 6.776], [6.925, 5.617, 6.27], [4.65, 3.567, 9.041], [0.151, 6.048, 3.239], [0.494, 6.987, 8.678], [10.214, 8.671, 4.007], [4.297, 5.735, 6.955], [7.969, 8.211, 10.553], [6.801, 8.538, 7.506], [1.673, 7.181, 5.472], [9.167, 4.361, 7.768], [10.144, 5.679, 0.253], [6.376, 1.782, 3.798], [6.529, 2.619, 6.784], [4.829, 0.11, 5.616], [4.856, 9.308, 10.184], [9.543, 6.378, 5.736], [10.046, 1.908, 6.819], [2.798, 7.232, 10.252], [2.655, 4.907, 4.024], [3.31, 8.77, 7.288], [3.878, 4.27, 1.181], [5.216, 7.249, 1.594], [0.307, 1.868, 9.259], [3.11, 1.893, 3.164], [3.547, 0.926, 7.907], [0.838, 3.218, 1.631], [1.659, 10.082, 9.313], [10.524, 8.659, 0.858], [9.663, 0.714, 0.72], [5.901, 4.745, 3.84], [3.145, 1.358, 0.354], [6.754, 4.788, 0.704], [8.433, 2.964, 10.01], [8.639, 3.374, 2.161], [3.881, 3.063, 5.801], [4.495, 10.213, 2.418], [1.911, 10.558, 5.616], [1.046, 2.795, 4.745], [1.742, 4.187, 9.373], [10.361, 9.398, 7.196], [7.732, 10.154, 5.547], [7.981, 6.933, 3.316]], "Zn": [[8.813, 9.63, 1.02], [4.799, 2.275, 7.585], [5.938, 6.753, 7.555], [4.592, 2.711, 0.255], [8.786, 10.068, 3.94], [5.27, 5.238, 2.059], [0.54, 0.384, 7.838], [0.738, 8.978, 5.637], [3.578, 10.58, 9.557], [2.003, 8.276, 8.706], [9.797, 7.512, 10.077], [5.351, 4.396, 5.786], [4.276, 8.394, 3.003], [7.374, 3.461, 3.697], [8.5, 9.666, 7.32], [1.437, 5.9, 10.194], [6.025, 9.159, 5.768], [6.551, 8.846, 9.39], [0.443, 3.379, 7.896], [6.223, 0.51, 2.234], [1.642, 2.65, 10.533], [8.227, 2.308, 7.61], [7.138, 7.752, 1.744], [2.581, 3.685, 2.458], [10.166, 4.73, 1.956], [6.748, 1.137, 5.588], [3.567, 7.304, 6.061], [1.455, 0.958, 4.059], [10.08, 1.939, 2.19], [5.612, 4.965, 9.846], [9.227, 4.701, 9.614], [0.537, 6.311, 6.878], [0.945, 8.667, 2.47], [0.812, 10.327, 0.329], [4.515, 1.719, 4.43], [3.178, 4.685, 8.162], [6.507, 6.508, 4.463]]}}, "structure_relaxed_by_dft": {"cubic_cell_side_angstrom": 10.608, "positions_angstrom": {"Al": [[4.42, 7.642, 10.606], [10.009, 2.396, 5.132], [8.557, 4.998, 6.224], [9.27, 1.439, 9.804], [3.378, 10.384, 6.575], [1.807, 6.387, 3.851], [7.436, 3.226, 0.842], [3.16, 0.608, 1.951], [9.543, 6.989, 4.056], [2.323, 3.799, 5.344]], "O": [[7.511, 9.654, 2.436], [5.073, 7.771, 4.757], [5.477, 6.794, 9.443], [8.346, 0.544, 8.63], [6.238, 1.958, 0.922], [2.519, 7.63, 2.881], [8.769, 3.66, 5.07], [1.541, 10.546, 2.197], [9.847, 1.096, 3.923], [1.575, 4.546, 6.751], [6.913, 5.603, 6.262], [4.642, 3.569, 9.023], [0.178, 6.035, 3.232], [0.487, 6.956, 8.658], [10.204, 8.646, 3.98], [4.281, 5.724, 6.944], [7.953, 8.177, 10.512], [6.802, 8.512, 7.5], [1.68, 7.161, 5.457], [9.167, 4.344, 7.745], [10.125, 5.675, 0.268], [6.374, 1.766, 3.799], [6.522, 2.614, 6.774], [4.836, 0.109, 5.62], [4.838, 9.317, 10.184], [9.522, 6.366, 5.712], [10.05, 1.889, 6.798], [2.756, 7.274, 10.284], [2.683, 4.899, 4.013], [3.304, 8.763, 7.28], [3.84, 4.302, 1.139], [5.2, 7.238, 1.598], [0.288, 1.879, 9.253], [3.109, 1.908, 3.136], [3.512, 0.942, 7.887], [0.822, 3.213, 1.621], [1.634, 10.074, 9.284], [10.505, 8.634, 0.845], [9.629, 0.704, 0.733], [5.868, 4.728, 3.845], [3.13, 1.367, 0.346], [6.733, 4.815, 0.744], [8.412, 2.968, 9.997], [8.616, 3.375, 2.166], [3.869, 3.042, 5.788], [4.481, 10.211, 2.422], [1.925, 10.535, 5.579], [1.043, 2.802, 4.714], [1.727, 4.198, 9.359], [10.366, 9.346, 7.179], [7.735, 10.12, 5.538], [7.985, 6.87, 3.281]], "Zn": [[8.789, 9.59, 1.02], [4.785, 2.28, 7.567], [5.924, 6.728, 7.556], [4.577, 2.712, 0.253], [8.768, 10.033, 3.916], [5.217, 5.237, 2.085], [0.513, 0.382, 7.826], [0.752, 8.961, 5.605], [3.553, 10.567, 9.531], [1.979, 8.266, 8.684], [9.772, 7.494, 10.034], [5.333, 4.386, 5.779], [4.294, 8.396, 3.013], [7.348, 3.455, 3.696], [8.506, 9.611, 7.305], [1.438, 5.905, 10.208], [6.029, 9.135, 5.766], [6.52, 8.837, 9.374], [0.466, 3.362, 7.868], [6.223, 0.499, 2.23], [1.636, 2.651, 10.505], [8.223, 2.317, 7.598], [7.14, 7.659, 1.7], [2.561, 3.695, 2.44], [10.127, 4.725, 1.964], [6.753, 1.127, 5.586], [3.566, 7.297, 6.046], [1.445, 0.956, 4.032], [10.052, 1.937, 2.191], [5.562, 4.975, 9.878], [9.272, 4.672, 9.589], [0.537, 6.294, 6.86], [0.964, 8.627, 2.44], [0.8, 10.312, 0.327], [4.506, 1.704, 4.41], [3.165, 4.684, 8.153], [6.51, 6.489, 4.451]]}}, "run_times": ["r²SCAN response to a field in our DFT code, 4 runs (99 to 101 atoms): 24 to 29 s each on one H100."]}